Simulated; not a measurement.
{"formula": "HfO2", "space_group": "P4_2/nmc", "property": "a dopant's or impurity's charge states, levels and formation energy", "of": {"defect": "interstitial Ni"}, "series": ["Guests between the atoms in HfO2 (P4_2/nmc)", "Ni between the atoms in different crystals"], "results": {"r²SCAN": {"method": {"name": "r²SCAN supercell at one k-point, searched from several starting structures in PBEsol, corrected for its size, and set against HSE06's band edges, with the energies of the states that are stable or nearly so from a larger supercell of 144 atoms", "program": "VASP 6.6.1 for the supercells and the alignment of the band edges, and our DFT code for the host's permittivities, gap in HSE06 and competing phases, with our own scripts for the search, the relaxations and the size correction", "known_error": "As it's run here, against 10 measured levels of interstitials (all in Si or Ge), this method was 0.08 eV off on average, or 7% of the gap (18% at worst), where guessing mid-gap is 27% off. Any that it didn't find in the gap (2) count as at its edge. That passed our mark. The tests of the method as it's run here weren't blind: the calculation, and our rules for which values count, were refined after results on those cases had been seen, though nothing was fitted to them. Formation energies were checked only for 8 interstitial 3d metals in Si, and were 0.43 eV (16%) from measured ones on average, and mostly too low.", "formation_energies": "They are VASP's, all shifted by under 0.01 eV, which is our DFT code's difference from it on single points at a charge of +2, each with its own elements. That is because VASP's PAW files here are lighter. At a charge of −2 the shifted energy still lies about 0.19 eV below our DFT code's."}, "values": {"host_band_gap_in_HSE06_eV": 6.37, "stable_charges": [4, 3, 2, 1, 0, -2], "further_charges_may_be_stable": true, "transition_levels": [{"charges": "+4/+3", "above_valence_band_eV": 1.79, "below_conduction_band_eV": 4.58}, {"charges": "+3/+2", "above_valence_band_eV": 1.85, "below_conduction_band_eV": 4.51}, {"charges": "+2/+1", "above_valence_band_eV": 3.59, "below_conduction_band_eV": 2.77}, {"charges": "+1/0", "above_valence_band_eV": 4.67, "below_conduction_band_eV": 1.69}, {"charges": "0/-2", "above_valence_band_eV": 4.89, "below_conduction_band_eV": 1.48}], "formation_energy_with_fermi_level_at_valence_band_top_eV": {"+4": -7.3, "+3": -5.51, "+2": -3.66, "+1": -0.06, "0": 4.61, "-1": 9.85, "-2": 14.38}, "formation_energy_with_fermi_level_in_mid_gap_eV": 2.71, "growth_for_these_energies": {"favours_the_defect": "most", "chemical_potentials_from_elements_at_0_K_eV": {"Ni": 0.0}, "in_equilibrium_with": ["elemental Ni"]}, "unpaired_electrons": {"+4": null, "+3": 1, "+2": 2, "+1": 1, "0": 0, "-2": 0}, "capture_of_a_carrier": {"charge_before": 1, "captures": "hole", "zero_phonon_line_eV": 3.59, "relaxation_energy_eV": 1.44, "mean_phonon_energy_meV": 47, "huang_rhys_factor": 30.6, "classical_barrier_to_nonradiative_capture_eV": 0.8, "emission_peak_if_radiative_eV": 2.15, "emission_width_at_300_K_eV": 0.72}}, "bader_charges": {"method": "Bader's partition of r²SCAN's density in our DFT code, on VASP's structures and spins, in units of e. They are usually much smaller than formal charges.", "by_the_cell's_charge": {"+4": {"guest": 1.46, "nearest_neighbours": [{"element": "O", "count": 6, "mean_charge": -1.18, "in_the_perfect_crystal": -1.37}]}, "+3": {"guest": 1.32, "nearest_neighbours": [{"element": "O", "count": 6, "mean_charge": -1.26, "in_the_perfect_crystal": -1.37}]}, "+2": {"guest": 1.16, "nearest_neighbours": [{"element": "O", "count": 6, "mean_charge": -1.33, "in_the_perfect_crystal": -1.37}]}, "+1": {"guest": 0.72, "nearest_neighbours": [{"element": "O", "count": 6, "mean_charge": -1.34, "in_the_perfect_crystal": -1.37}]}, "0": {"guest": 0.34, "nearest_neighbours": [{"element": "O", "count": 4, "mean_charge": -1.34, "in_the_perfect_crystal": -1.37}]}, "−2": {"guest": -0.37, "nearest_neighbours": [{"element": "Hf", "count": 1, "mean_charge": 2.58, "in_the_perfect_crystal": 2.74}, {"element": "O", "count": 3, "mean_charge": -1.34, "in_the_perfect_crystal": -1.37}]}}}, "second_code": {"method": "Our DFT code repeated the stable states in r²SCAN as single points on VASP's structures and spins, with its own PAW files and its own energies of the elements. It then searched each for a lower electronic state, with the spin free and the atoms held. The structures, the band edges, any change in a larger supercell and any hydrogen-like estimate are taken from the first calculation, so those aren't checked.", "levels_above_valence_band": {"(+4/+3)": {"VASP_eV": 1.79, "dft_eV": 1.85, "difference_as_percent_of_the_gap": 1.0}, "(+3/+2)": {"VASP_eV": 1.85, "dft_eV": 1.88, "difference_as_percent_of_the_gap": 0.4}, "(+2/+1)": {"VASP_eV": 3.59, "dft_eV": 3.67, "difference_as_percent_of_the_gap": 1.1}, "(+1/0)": {"VASP_eV": 4.67, "dft_eV": 4.71, "difference_as_percent_of_the_gap": 0.5}, "(0/−2)": {"VASP_eV": 4.89, "dft_eV": 4.93, "difference_as_percent_of_the_gap": 0.6}}, "formation_energy_from_the_elements_in_mid_gap": {"VASP_eV": 2.71, "dft_eV": 2.71, "difference_as_percent": -0.1}, "search_by_charge": {"+4": "It found no state more than 0.05 eV lower.", "+3": "It found no state more than 0.05 eV lower.", "+2": "It found no state more than 0.05 eV lower.", "+1": "It found no state more than 0.05 eV lower.", "0": "It found no state more than 0.05 eV lower.", "−2": "It found no state more than 0.05 eV lower."}}, "g0w0": {"method": "Our DFT code ran G₀W₀ from r²SCAN, without spin–orbit coupling, on the host's own cell, with a k-mesh of 4×4×3, and on the defect's closed shells, with the supercell's 60 sites and one k-point. A closed shell's quasiparticle gives the level with the atoms held, and our own code corrects that for the cell's size, taking its charge as a point. VASP's energy of the relaxation that follows is added where an electron leaves, and subtracted where one arrives. A level that takes several electrons at once is the mean of its steps. These levels weren't converged in the cell's size or checked against measurements, and a d or f level can depend strongly on the functional from which G₀W₀ starts.", "host's_gap_eV": 6.73, "levels": {"(+4/+3)": {"r²SCAN's_level_as_percent_of_HSE06's_gap": 28, "G₀W₀'s_level_above_its_valence_band_eV": 1.91, "as_percent_of_its_gap": 28, "steps": [{"from_charge": 4, "to_charge": 3, "G₀W₀'s_level_with_the_atoms_held_eV": 2.81, "r²SCAN's_relaxation_energy_eV": 1.21, "change_in_a_larger_supercell_eV": 0.31}]}, "(+1/0)": {"r²SCAN's_level_as_percent_of_HSE06's_gap": 73, "doubt": "Our DFT code warned of this quasiparticle, or it mixes several of r²SCAN's orbitals.", "G₀W₀'s_level_above_its_valence_band_eV": 5.03, "as_percent_of_its_gap": 75, "steps": [{"from_charge": 0, "to_charge": 1, "G₀W₀'s_level_with_the_atoms_held_eV": 3.39, "r²SCAN's_relaxation_energy_eV": 1.38, "change_in_a_larger_supercell_eV": 0.26}]}, "(0/−2)": {"r²SCAN's_level_as_percent_of_HSE06's_gap": 77, "G₀W₀'s_level_above_its_valence_band_eV": 5.19, "as_percent_of_its_gap": 77, "steps": [{"from_charge": 0, "to_charge": -1, "G₀W₀'s_level_with_the_atoms_held_eV": 6.75, "r²SCAN's_relaxation_energy_eV": 1.16, "change_in_a_larger_supercell_eV": 0.02}, {"from_charge": -2, "to_charge": -1, "G₀W₀'s_level_with_the_atoms_held_eV": 3.79, "r²SCAN's_relaxation_energy_eV": 1.09, "change_in_a_larger_supercell_eV": -0.12}]}}}}, "HSE06": {"method": {"name": "HSE06 supercell at one k-point, with the atoms relaxed from where r²SCAN left them after a search in PBEsol, and also from where the other hybrid did, and corrected for its size, with r²SCAN's changes of energy in a larger supercell of 144 atoms", "program": "Our DFT code, after the semilocal runs in VASP 6.6.1, with our own scripts for the search, the relaxations and the size correction", "known_error": "As it's run here, against 9 measured levels of interstitials (all in Si or Ge), this method was 0.13 eV off on average, or 12% of the gap (28% at worst), where guessing mid-gap is 26% off. Any that it didn't find in the gap (2) count as at its edge. That missed our pass mark, since it lacked over a fifth of the levels. It gave no value for 1 more. The tests of the method as it's run here weren't blind: the calculation, and our rules for which values count, were refined after results on those cases had been seen, though nothing was fitted to them."}, "values": {"host_band_gap_eV": 6.33, "stable_charges": [4, 3, 2, 1, -2], "further_charges_may_be_stable": true, "transition_levels": [{"charges": "+4/+3", "above_valence_band_eV": 1.48, "below_conduction_band_eV": 4.86}, {"charges": "+3/+2", "above_valence_band_eV": 1.48, "below_conduction_band_eV": 4.85}, {"charges": "+2/+1", "above_valence_band_eV": 3.7, "below_conduction_band_eV": 2.63}, {"charges": "+1/-2", "above_valence_band_eV": 5.15, "below_conduction_band_eV": 1.19}], "capture_of_a_carrier": {"charge_before": 1, "captures": "hole", "zero_phonon_line_eV": 3.7, "relaxation_energy_eV": 1.48, "mean_phonon_energy_meV": 51, "huang_rhys_factor": 29.2, "classical_barrier_to_nonradiative_capture_eV": 0.83, "emission_peak_if_radiative_eV": 2.22, "emission_width_at_300_K_eV": 0.74}}}, "DD-RSH-CAM": {"method": {"name": "DD-RSH-CAM supercell at one k-point, with the atoms relaxed from where r²SCAN left them after a search in PBEsol, and also from where the other hybrid did, and corrected for its size, with r²SCAN's changes of energy in a larger supercell of 144 atoms", "program": "Our DFT code, after the semilocal runs in VASP 6.6.1, with our own scripts for the search, the relaxations and the size correction", "known_error": "As it's run here, against 9 measured levels of interstitials (all in Si or Ge), this method was 0.23 eV off on average, or 20% of the gap (54% at worst), and mostly too high, where guessing mid-gap is 26% off. Any that it didn't find in the gap (2) count as at its edge. That missed our pass mark, since it lacked over a fifth of the levels. It gave no value for 1 more. The tests of the method as it's run here weren't blind: the calculation, and our rules for which values count, were refined after results on those cases had been seen, though nothing was fitted to them."}, "values": {"host_band_gap_eV": 7.35, "stable_charges": [4, 2, 1, -2], "further_charges_may_be_stable": true, "transition_levels": [{"charges": "+4/+2", "above_valence_band_eV": 1.89, "below_conduction_band_eV": 5.46}, {"charges": "+2/+1", "above_valence_band_eV": 5.3, "below_conduction_band_eV": 2.05}, {"charges": "+1/-2", "above_valence_band_eV": 6.28, "below_conduction_band_eV": 1.06}], "capture_of_a_carrier": {"charge_before": 1, "captures": "hole", "zero_phonon_line_eV": 5.3, "relaxation_energy_eV": 1.59, "mean_phonon_energy_meV": 54, "huang_rhys_factor": 29.4, "classical_barrier_to_nonradiative_capture_eV": 2.16, "emission_peak_if_radiative_eV": 3.71, "emission_width_at_300_K_eV": 0.78}}}}, "agreement": "The functionals r²SCAN, HSE06 and DD-RSH-CAM agree that this defect can turn positive (a donor level) or negative (an acceptor level), but not on its charges: in r²SCAN it is stable at a charge of +4, +3, +2, +1, 0 and −2; in HSE06 at +4, +3, +2, +1 and −2; in DD-RSH-CAM at +4, +2, +1 and −2. A level counts here however deep it is, and needn't dope the crystal. Further charges may be stable in each. Of the levels that can be compared, (+2/+1) differs most: r²SCAN, HSE06 and DD-RSH-CAM put it 56%, 58% and 72% of the way up their gaps, and differ by 16% of the gap. These results aren't independent: the hybrids start from r²SCAN's structures and spins, or from each other's, and try no other charge, and r²SCAN takes HSE06's band edges. At a charge of +4 their spins differ, with a net moment of 0 μB in r²SCAN, 0 μB in HSE06 and 2 μB in DD-RSH-CAM.", "formation_energy_from_the_elements_in_mid_gap": {"about": "The guest comes from its element at 0 K, and any atom that it replaces returns to its own, so no compound limits their chemical potentials. The Fermi level is in the middle of HSE06's gap, and each method has its own lowest charge there. The elements have r²SCAN's structures and magnetic orders in each method, but for weak moments and moves worth under 0.05 eV, and any change that r²SCAN found in a larger supercell is added in each. Unless it's noted otherwise, the r²SCAN and rev-vdW-DF2 values are VASP's, shifted by our DFT code's difference from it on single points in r²SCAN. The HSE06 value comes from the same code and supercells as its levels, with no dispersion forces. The rev-vdW-DF2 value comes from single points in VASP on r²SCAN's structures and spins, at each charge within 0.5 eV of the lowest in r²SCAN. HSE06's and rev-vdW-DF2's formation energies haven't been checked against measurements. The charge in mid-gap is +2 in r²SCAN, +2 in HSE06, +1 in rev-vdW-DF2. HSE06's value rests on elemental Ni, and a hybrid is poorly suited to a magnetic metal.", "r²SCAN": {"program": "VASP, shifted towards our DFT code", "charge": 2, "energy_eV": 2.71}, "HSE06": {"program": "our DFT code", "charge": 2, "energy_eV": 1.98, "by_charge_with_fermi_level_at_valence_band_top_eV": {"+4": -7.31, "+3": -5.83, "+2": -4.35, "+1": -0.65, "−2": 14.8}}, "rev-vdW-DF2": {"program": "VASP, shifted towards our DFT code", "charge": 1, "energy_eV": 3.41}, "agreement": {"on_the_sign": "they agree", "spread_eV": 1.43, "spread_as_percent_of_the_mean_size": 53}}, "explaining_quantities": {"about": "These are for the first supercell, and the charges that came out stable, except those whose energy is only an estimate. Each functional relaxes from the last one's structure, and stops once it's predicted to gain under 8 meV more (16 in r²SCAN, after its first step), so distances may be a few hundredths of an Å off its own minimum, or still the last one's. One k-point can split bonds that should be equal, by as much as 6% for a soft centre in a narrow gap, and so a splitting of that size doesn't show a real distortion. A guest's move off its site may be false too. Orbitals are Kohn–Sham ones at the supercell's one k-point, which misses the band edges, and count from that functional's own valence-band top with no correction for the cell's charge, so they aren't transition levels. The nearest atoms needn't all be bonded.", "host_band_edges_on_r²SCAN's_structure_with_the_mean_potentials_aligned": {"r²SCAN": {"valence_band_top_eV": 0.0, "conduction_band_bottom_eV": 5.25}, "HSE06": {"valence_band_top_eV": -0.68, "conduction_band_bottom_eV": 5.68}}, "host_static_permittivity_in_r²SCAN_principal_values": [16.7, 175.3, 175.3], "r²SCAN": {"moments_and_shares": "within VASP's atomic spheres", "by_charge": {"+4": {"is_settled": false, "nearest_atoms_Å": {"O": [1.84, 1.84, 1.86, 1.87, 1.9, 1.9]}, "largest_move_of_a_host_atom_Å": 0.62, "the_cell's_moment_μB": 0, "highest_filled_orbital": {"eV": 0.05, "percent_on_the_guest": 5}, "lowest_empty_orbital": {"eV": 1.55, "percent_on_the_guest": 53}}, "+3": {"nearest_atoms_Å": {"O": [1.83, 1.84, 1.95, 1.96, 2.01, 2.01]}, "largest_move_of_a_host_atom_Å": 0.56, "the_cell's_moment_μB": 1, "moment_on_the_guest_μB": 0.78, "highest_filled_orbital": {"eV": 0.7, "percent_on_the_guest": 43}, "lowest_empty_orbital": {"eV": 1.7, "percent_on_the_guest": 52}}, "+2": {"nearest_atoms_Å": {"O": [1.99, 2.0, 2.01, 2.02, 2.03, 2.04]}, "largest_move_of_a_host_atom_Å": 0.47, "the_cell's_moment_μB": 2, "moment_on_the_guest_μB": 1.51, "highest_filled_orbital": {"eV": 0.64, "percent_on_the_guest": 42}, "lowest_empty_orbital": {"eV": 3.46, "percent_on_the_guest": 77}}, "+1": {"no_atom_moved_in_this_functional": true, "nearest_atoms_Å": {"O": [1.97, 1.99, 2.01, 2.03, 2.32, 2.37]}, "largest_move_of_a_host_atom_Å": 0.33, "the_cell's_moment_μB": 1, "moment_on_the_guest_μB": 0.87, "highest_filled_orbital": {"eV": 2.42, "percent_on_the_guest": 81}, "lowest_empty_orbital": {"eV": 4.31, "percent_on_the_guest": 78}}, "0": {"no_atom_moved_in_this_functional": true, "nearest_atoms_Å": {"O": [1.98, 2.01, 2.02, 2.08]}, "largest_move_of_a_host_atom_Å": 0.25, "the_cell's_moment_μB": 0, "highest_filled_orbital": {"eV": 2.98, "percent_on_the_guest": 83}, "lowest_empty_orbital": {"eV": 5.28, "percent_on_the_guest": 15}}, "-2": {"nearest_atoms_Å": {"O": [2.0, 2.02, 2.07], "Hf": [2.43, 2.48, 2.49]}, "largest_move_of_a_host_atom_Å": 0.51, "the_cell's_moment_μB": 0, "highest_filled_orbital": {"eV": 3.27, "percent_on_the_guest": 25}, "lowest_empty_orbital": {"eV": 5.32, "percent_on_the_guest": 3}}}}, "HSE06": {"moments_and_shares": "Hirshfeld's and Voronoi's, in our DFT code", "by_charge": {"+4": {"nearest_atoms_Å": {"O": [1.82, 1.82, 1.84, 1.84, 1.86, 1.86]}, "largest_move_of_a_host_atom_Å": 0.63, "the_cell's_moment_μB": 0, "highest_filled_orbital": {"eV": -0.01, "percent_on_the_guest": 1}, "lowest_empty_orbital": {"eV": 3.02, "percent_on_the_guest": 49}}, "+3": {"nearest_atoms_Å": {"O": [1.82, 1.82, 1.92, 1.95, 2.0, 2.02]}, "largest_move_of_a_host_atom_Å": 0.56, "the_cell's_moment_μB": 1, "moment_on_the_guest_μB": 0.82, "highest_filled_orbital": {"eV": 0.3, "percent_on_the_guest": 24}, "lowest_empty_orbital": {"eV": 3.07, "percent_on_the_guest": 49}}, "+2": {"nearest_atoms_Å": {"O": [1.99, 2.0, 2.01, 2.02, 2.03, 2.03]}, "largest_move_of_a_host_atom_Å": 0.47, "the_cell's_moment_μB": 2, "moment_on_the_guest_μB": 1.6, "highest_filled_orbital": {"eV": 0.25, "percent_on_the_guest": 23}, "lowest_empty_orbital": {"eV": 5.42, "percent_on_the_guest": 70}}, "+1": {"nearest_atoms_Å": {"O": [2.0, 2.01, 2.02, 2.05, 2.31, 2.35], "Hf": [2.49]}, "largest_move_of_a_host_atom_Å": 0.3, "the_cell's_moment_μB": 1, "moment_on_the_guest_μB": 0.9, "highest_filled_orbital": {"eV": 1.99, "percent_on_the_guest": 73}, "lowest_empty_orbital": {"eV": 6.46, "percent_on_the_guest": 21}}, "-2": {"nearest_atoms_Å": {"O": [1.98, 2.01, 2.08], "Hf": [2.42]}, "largest_move_of_a_host_atom_Å": 0.49, "the_cell's_moment_μB": 0, "highest_filled_orbital": {"eV": 3.88, "percent_on_the_guest": 25}, "lowest_empty_orbital": {"eV": 6.44, "percent_on_the_guest": 4}}}}, "DD-RSH-CAM": {"moments_and_shares": "Hirshfeld's and Voronoi's, in our DFT code", "by_charge": {"+4": {"nearest_atoms_Å": {"O": [1.78, 1.8, 1.92, 1.95, 1.98, 2.02]}, "largest_move_of_a_host_atom_Å": 0.77, "the_cell's_moment_μB": 2, "moment_on_the_guest_μB": 1.05, "highest_filled_orbital": {"eV": 0.08, "percent_on_the_guest": 10}, "lowest_empty_orbital": {"eV": 4.32, "percent_on_the_guest": 46}}, "+2": {"nearest_atoms_Å": {"O": [1.99, 2.0, 2.01, 2.01, 2.03, 2.04]}, "largest_move_of_a_host_atom_Å": 0.49, "the_cell's_moment_μB": 2, "moment_on_the_guest_μB": 1.74, "highest_filled_orbital": {"eV": -0.07, "percent_on_the_guest": 9}, "lowest_empty_orbital": {"eV": 7.49, "percent_on_the_guest": 1}}, "+1": {"nearest_atoms_Å": {"O": [2.02, 2.03, 2.05, 2.06, 2.3, 2.32], "Hf": [2.52]}, "largest_move_of_a_host_atom_Å": 0.29, "the_cell's_moment_μB": 1, "moment_on_the_guest_μB": 0.97, "highest_filled_orbital": {"eV": 1.73, "percent_on_the_guest": 70}, "lowest_empty_orbital": {"eV": 7.58, "percent_on_the_guest": 3}}, "-2": {"nearest_atoms_Å": {"O": [1.98, 2.03, 2.11], "Hf": [2.41]}, "largest_move_of_a_host_atom_Å": 0.49, "the_cell's_moment_μB": 0, "highest_filled_orbital": {"eV": 4.32, "percent_on_the_guest": 26}, "lowest_empty_orbital": {"eV": 7.44, "percent_on_the_guest": 3}}}}}, "structure": {"host": {"relaxed_in": "r²SCAN", "relaxed_by": "our DFT code", "origin_choice": 2, "cell": {"a": 3.576, "c": 5.202}, "sites": [["Hf", "2a", 0.75, 0.25, 0.75], ["O", "4d", 0.25, 0.25, 0.0538]], "starting_structure": "a calculated one from the Materials Project"}, "defect_in_r²SCAN": {"supercell_vectors_Å": [[3.576, 7.153, -5.202], [3.576, 7.153, 5.202], [7.153, -3.576, -5.202]], "the_16_nearest_atoms_from_the_guest_by_charge_Å": {"+4, not settled": [["O", -0.02, 1.83, 0.21], ["O", 0.02, -1.83, 0.22], ["O", 1.36, 0.01, -1.28], ["O", -1.36, -0.01, -1.28], ["O", -1.48, -0.08, 1.19], ["O", 1.48, 0.08, 1.19], ["Hf", 0.0, 0.0, 2.6], ["Hf", 1.85, 1.97, -0.7], ["Hf", -1.85, -1.98, -0.7], ["Hf", -1.86, 1.99, -0.77], ["Hf", 1.86, -2.0, -0.78], ["O", -0.06, 1.88, -2.29], ["O", 0.06, -1.88, -2.29], ["Hf", 0.0, 0.0, -3.23], ["O", -0.08, 1.91, 3.08], ["O", 0.08, -1.92, 3.09]], "+3": [["O", 0.0, 1.82, 0.23], ["O", 0.03, -1.82, 0.23], ["O", -1.54, -0.04, 1.2], ["O", 1.44, 0.0, -1.33], ["O", -1.48, 0.01, -1.37], ["O", 1.6, 0.04, 1.22], ["Hf", 0.03, 0.0, 2.54], ["Hf", -1.83, -1.95, -0.73], ["Hf", 1.86, 1.96, -0.72], ["Hf", -1.85, 1.96, -0.75], ["Hf", 1.89, -1.95, -0.73], ["O", -0.01, -1.87, -2.27], ["O", 0.01, 1.88, -2.27], ["Hf", 0.01, 0.0, -3.19], ["O", -0.07, 1.9, 3.08], ["O", 0.08, -1.9, 3.09]], "+2": [["O", 0.01, 1.96, 0.38], ["O", 0.0, -1.96, 0.38], ["O", 1.52, 0.0, -1.32], ["O", -1.53, 0.01, -1.32], ["O", -1.6, -0.02, 1.25], ["O", 1.62, -0.02, 1.25], ["Hf", 0.01, 0.0, 2.54], ["Hf", 1.86, -1.93, -0.59], ["Hf", -1.83, -1.95, -0.62], ["Hf", -1.84, 1.95, -0.61], ["Hf", 1.85, 1.96, -0.62], ["O", -0.04, -1.86, -2.16], ["O", -0.01, 1.87, -2.17], ["Hf", 0.01, 0.01, -3.12], ["O", -0.07, 1.88, 3.16], ["O", 0.05, -1.88, 3.18]], "+1": [["O", 0.1, 1.92, 0.46], ["O", 0.04, -1.93, 0.49], ["O", -1.59, 0.05, 1.22], ["O", 1.61, -0.03, -1.24], ["O", 1.87, -0.16, 1.36], ["O", -1.93, 0.0, -1.38], ["Hf", 0.12, -0.05, 2.47], ["Hf", -1.78, 1.87, -0.49], ["Hf", -1.77, -1.91, -0.55], ["Hf", 1.98, -1.87, -0.33], ["Hf", 1.94, 1.9, -0.47], ["O", -0.07, 1.79, -2.09], ["O", -0.16, -1.8, -2.1], ["Hf", 0.08, -0.01, -3.06], ["O", -0.04, 1.82, 3.18], ["O", 0.05, -1.91, 3.24]], "0": [["O", -1.85, 0.3, -0.63], ["O", 0.01, -1.6, 1.22], ["O", 1.89, 0.33, -0.64], ["O", 0.16, -1.47, -1.47], ["O", 0.03, 2.11, -1.32], ["Hf", 1.91, -1.59, 0.32], ["Hf", -1.92, -1.56, 0.38], ["Hf", 0.07, 0.34, -2.48], ["O", -1.76, 0.32, 1.95], ["O", 1.79, 0.37, 1.93], ["O", 0.02, 2.36, 1.34], ["Hf", -1.76, 2.1, 0.33], ["Hf", 1.79, 2.13, 0.32], ["Hf", 0.02, 0.34, 2.95], ["O", -1.75, -3.25, -0.74], ["O", -1.8, 0.36, -3.29]], "-2": [["O", -0.27, -1.91, 0.5], ["O", 1.35, 0.55, 1.4], ["O", 1.59, 0.18, -1.32], ["Hf", 1.53, -1.81, -0.52], ["Hf", 1.39, 2.03, -0.32], ["Hf", -0.46, 0.4, 2.42], ["Hf", -2.1, -1.43, -0.28], ["O", -0.27, -1.6, -2.07], ["O", -2.27, 0.36, 1.34], ["O", -0.38, 2.58, 0.68], ["Hf", -1.97, 1.85, -0.33], ["O", -0.46, 2.04, -1.96], ["Hf", -0.3, 0.23, -2.94], ["O", -2.64, 0.22, -1.36], ["O", -0.63, -1.5, 3.06], ["O", 3.14, -1.49, 0.66]]}}}, "notes": {"on all the methods": ["Charges from +4 to −2 were calculated, in a supercell of 60 atoms whose images lie 9.5 Å apart. There, at one mean-value k-point, away from Γ, VASP relaxed 85 defect structures with PBEsol, and then, with r²SCAN, the best at each charge that the defect held. A relaxation stops, often at its first step in the second functional, once it is predicted to gain under 4 meV more in the first or 8 meV in the second (16 after its first step), and that gain is counted. One that runs out of steps may have up to 50 meV left. The size correction (after Kumagai and Oba) uses a static permittivity of 17 to 175 by axis. Of the structures in PBEsol, 44 began from random places, at charges of +4, +3, +2, +1, 0, −1 and −2, and three of these came to no usable end. Where PBEsol left other forms near the best there, the lowest few were relaxed in r²SCAN too. Last, twelve in PBEsol began from the best structure of a nearby charge. That stage found no clearly lower state that is counted. Since the first supercell's size can decide between close structures, two more of them, at a charge of −2, were relaxed in r²SCAN in a larger one too. No clearly lower state came of that.", "No charge more positive than +4 was calculated, though it may reach one, so a level may be missing, and the formation energy too high.", "Only its likeliest places and some random ones were calculated, so a lower one may have been missed.", "A guest that takes a host atom's site, and leaves that atom between the others, can count as this defect too, but the search often misses such forms. The values aren't compared with those of the two as separate defects, which may cost less.", "Only the nearest neighbours are listed, so longer bonds may be left out.", "Every value leaves out spin–orbit coupling, which in r²SCAN hardly changes the host's gap.", "The host was relaxed with its symmetry kept. On a coarser k-mesh that both codes took, VASP's gap with the supercell's PAW files differs from our DFT code's in HSE06 by −0.059 eV (−0.9%), and in DD-RSH-CAM by −0.156 eV (−2.1%). The conduction-band bottom is set by our DFT code's gap, so depths below it from VASP's cells would change by as much against VASP's own.", "DD-RSH-CAM's share of exact exchange comes from the electronic permittivity in r²SCAN, and wasn't made self-consistent. Fitted to the screening in the random-phase approximation on r²SCAN's bands, its inverse range is 1.53 Å⁻¹.", "The search can still miss a lower structure. In 91 settled defects of a random sample, twelve further random starting structures at each charge that they held lowered the least energy at some Fermi level by over 0.1 eV in 11, in r²SCAN's first supercell. The median of those falls was 0.4 eV (17% of the gap), and the largest 1.9 eV. Counting unstable charges too, 27 of 424 states fell by over 0.1 eV. This record's values include no such further random structures.", "To scale any error here, 0.1 eV is 1.6% of this crystal's gap in HSE06. The tests and other runs of ours that the methods' notes cite mostly used earlier builds of the programs."], "on r²SCAN": ["Aligned by the mean electrostatic potential, HSE06's valence-band top lies 0.68 eV below r²SCAN's, and its conduction-band bottom 0.43 eV above r²SCAN's, whose gap is 5.25 eV with the supercell's settings. Unless it is said below, a deep level stays put while those edges move, so its depth changes by that edge's shift.", "With r²SCAN, VASP also relaxed the states that are stable or nearly so in a larger supercell, of 144 atoms whose images lie 12.6 Å apart, and corrected them likewise. That changed their energies by −0.85 eV at +4, −0.54 eV at +3, −0.38 eV at +2, −0.24 eV at +1, +0.03 eV at 0, +0.04 eV at −1 and −0.07 eV at −2. The results include those changes, while the structures and the relaxation that follows a capture are the first cell's. Any other charge takes the change of the nearest one that was repeated. Counting from the valence-band top, the first cell alone gave (+4/+3) at 1.48 eV; (+3/+2) at 1.68 eV; (+2/+1) at 3.46 eV; (+1/0) at 4.41 eV; (0/−2) at 4.94 eV. A still larger cell might move (+4/+3), (+3/+2), (+2/+1), (+1/0) and the formation energy by up to as much again, either way.", "The level (0/−2) takes more than one electron at once (negative U), and there the charge −1 lies 0.35 eV higher.", "At a charge of +2, with two unpaired electrons and 74% of the atoms' spin on one Ni, it has 6 O at 1.99 to 2.04 Å. At a charge of +1, with one unpaired electron and 77% of the atoms' spin on one Ni, it has 6 O at 1.97 to 2.37 Å. At a charge of +3, with one unpaired electron and 68% of the atoms' spin on one Ni, it has 6 O at 1.83 to 2.01 Å. At a charge of +4, it has 6 O at 1.84 to 1.90 Å. At a charge of 0, it has 4 O at 1.98 to 2.08 Å.", "At a charge of +1 the defect can capture a hole from the valence-band top, which frees 3.59 eV. The atoms then move, by 5.8 amu^½ Å in mass-weighted distance, and give 1.44 eV to phonons, so the emission peaks at 2.15 eV. Of that relaxation, 0.42 eV is the correction for the cell's size, mostly for the ions' polarisation beyond it. The motion and its forces are only those within the cell. By the forces that set off that motion, the phonons' mean energy is 47 meV, and so the Huang–Rhys factor is 31. That makes the band 0.61 eV wide at half its height in the cold, and 0.72 eV at 300 K. The two states' parabolas cross 0.80 eV up, which is the classical barrier to capture without light. Any error in HSE06's gap passes into these energies. Stiff modes rule the phonons' mean energy, so the Huang–Rhys factor is a lower bound. This isn't the light of a transition within Ni's own d or f shells, which wasn't calculated. The hole is taken from its band's edge, though by this method it first traps itself in this crystal, by 0.58 eV, which would lower the zero-phonon line by as much. In our tests of an earlier version of this method in GaN, emission peaks were 0.15 to 0.9 eV too low, or 4 to 26% of its gap.", "Where Ni has a partly filled d or f shell, its levels are less sure, since r²SCAN misplaces such a shell. The spin isn't settled, since in the first supercell, with two unpaired electrons the charge of +4 lies only about 0.11 eV higher than with none.", "With the Fermi level less than 1.84 eV above the valence-band top its energy is below zero, so it would form until it had pushed the Fermi level back.", "The charge +3 is stable by only 0.03 eV, which is within this method's error, so it may not be stable at all. Its structure at a charge of −2 isn't described here, and may differ by bonds that are broken or made. HSE06 often makes so wide a gap too narrow, by a few tenths of an eV or, in the widest, by over 2 eV, so levels may lie further from one edge or both than is given, and one just inside the true gap may be missed. The edges' error also passes into the formation energies of charged states, and of those with a shallow or localised carrier.", "The chemical potentials rest on energies at 0 K in r²SCAN, by our DFT code, of the elements, the host and any competing phases, each relaxed within its symmetry and searched for lower magnetic states in small cells. Those phases were picked from lists of known and predicted crystals by earlier calculations and learned potentials' estimates, so one may have been missed. Unmeasured cells that seem to be only the host with a little of the guest weren't counted."], "on HSE06": ["Our DFT code then relaxed the perfect cell and nine of the defect's structures in HSE06, on the same lattice. The perfect cell's atoms moved by up to 0.02 Å, which gained 0.04 eV, and the defect's structures were given the same moves beforehand. The valence-band top and the gap of 6.33 eV are HSE06's by our DFT code for the crystal's own cell, whose atoms were relaxed likewise, but on a k-mesh and with its symmetry kept. That narrowed the gap by 0.03 eV.", "At each structure's end our DFT code searched for a lower electronic state, with the net spin free. The atoms were held in that search, so it can miss a state that is lower only once they have moved. For the states that count it found none more than 0.03 eV lower.", "At a charge of +4 the defect was also relaxed from the structure and spin that it has in DD-RSH-CAM, which gave no clearly lower state that it holds tightly.", "With r²SCAN, VASP also relaxed the states that are stable or nearly so in a larger supercell, of 144 atoms whose images lie 12.6 Å apart, and corrected them likewise. That changed their energies by −0.85 eV at +4, −0.54 eV at +3, −0.38 eV at +2, −0.24 eV at +1, +0.03 eV at 0, +0.04 eV at −1 and −0.07 eV at −2. HSE06 wasn't run in that cell, and its energies at those charges are given the same changes. A still larger cell might move a level by up to as much again, either way. Any other charge takes the change of the nearest one that was repeated.", "As the Fermi level rises through the gap, the defect's charge goes from +4 to +3, then +2, then +1, then −2. (+4/+3) lies 1.48 eV above the valence-band top and 4.86 eV below the conduction-band bottom. (+3/+2) lies 1.48 eV above the valence-band top and 4.85 eV below the conduction-band bottom. (+2/+1) lies 3.70 eV above the valence-band top and 2.63 eV below the conduction-band bottom. (+1/−2) lies 5.15 eV above the valence-band top and 1.19 eV below the conduction-band bottom. It takes more than one electron at once (negative U), and there the charge 0 lies 0.07 eV higher and −1 lies 0.40 eV higher.", "Counting from the valence-band top, the study from r²SCAN's energies, in HSE06's gap of 6.37 eV on r²SCAN's structure, has (+4/+3) at 1.79 eV; (+3/+2) at 1.85 eV; (+2/+1) at 3.59 eV; (+1/0) at 4.68 eV; (0/−2) at 4.89 eV.", "At a charge of +2, with two unpaired electrons and 79% of the atoms' spin on one Ni, it has 6 O at 1.99 to 2.03 Å. At a charge of +3, with one unpaired electron and 71% of the atoms' spin on one Ni, it has 6 O at 1.82 to 2.02 Å. At a charge of +1, with one unpaired electron and 82% of the atoms' spin on one Ni, it has 6 O at 2.00 to 2.35 Å. At a charge of +4, it has 6 O at 1.82 to 1.86 Å. At a charge of −2, it has 3 O at 1.98 to 2.08 Å.", "The defect's own relaxation in HSE06 gained 0.06 eV at +4, 0.03 eV at +3, 0.02 eV at +2, 0.02 eV at +1, 0.03 eV at 0, 0.02 eV at −1 and 0.04 eV at −2.", "At a charge of +1 the defect can capture a hole from the valence-band top, which frees 3.70 eV. The atoms then move, by 5.7 amu^½ Å in mass-weighted distance, and give 1.48 eV to phonons, so the emission peaks at 2.22 eV. Of that relaxation, 0.42 eV is the correction for the cell's size, mostly for the ions' polarisation beyond it. The motion and its forces are only those within the cell. By the forces that set off that motion, the phonons' mean energy is 51 meV, and so the Huang–Rhys factor is 29. That makes the band 0.64 eV wide at half its height in the cold, and 0.74 eV at 300 K. The two states' parabolas cross 0.83 eV up, which is the classical barrier to capture without light. Any error in HSE06's gap passes into these energies. Stiff modes rule the phonons' mean energy, so the Huang–Rhys factor is a lower bound. This isn't the light of a transition within Ni's own d or f shells, which wasn't calculated. This hybrid's light, as it's calculated here, wasn't checked against measurement.", "Where Ni has a partly filled d or f shell, its levels are less sure, since its starting structures and spins come from semilocal functionals, and a hybrid too can misplace such a shell.", "The charge +3 is stable by only 0.01 eV, which is within this method's error, so it may not be stable at all. HSE06 often makes so wide a gap too narrow, by a few tenths of an eV or, in the widest, by over 2 eV, so levels may lie further from one edge or both than is given, and one just inside the true gap may be missed."], "on DD-RSH-CAM": ["Our DFT code then relaxed the perfect cell and nine of the defect's structures in DD-RSH-CAM, on the same lattice. The perfect cell's atoms moved by up to 0.02 Å, which gained 0.02 eV, and the defect's structures were given the same moves beforehand. The valence-band top and the gap of 7.35 eV are DD-RSH-CAM's by our DFT code for the crystal's own cell, whose atoms were relaxed likewise, but on a k-mesh and with its symmetry kept. That narrowed the gap by 0.01 eV. DD-RSH-CAM's share of exact exchange falls from 100% at short range to 21% at long range, which is the inverse of the crystal's electronic permittivity, and is half way between at 0.3 Å. Where a band edge is made of d levels whose shell isn't full, DD-RSH-CAM's gap can be far too wide: by 1 to 3 eV in the monoxides from MnO to NiO (Liu et al., 2020, J. Phys.: Condens. Matter 32, 015502). In our tests it is 0.7 eV too wide in TiO₂, whose shell is empty, and in LiCoO₂, whose cobalt has no moment, it is 6.5 eV where HSE06 gives 4.2.", "At each structure's end our DFT code searched for a lower electronic state, with the net spin free. The atoms were held in that search, so it can miss a state that is lower only once they have moved. At a charge of −1 it found a state 0.07 eV lower, with a net moment of 1.0 μB, which isn't counted, since its own run didn't stay in it.", "At a charge of 0 the defect was also relaxed from the structure and spin that it has in HSE06, which gave no clearly lower state that it holds tightly.", "With r²SCAN, VASP also relaxed the states that are stable or nearly so in a larger supercell, of 144 atoms whose images lie 12.6 Å apart, and corrected them likewise. That changed their energies by −0.85 eV at +4, −0.54 eV at +3, −0.38 eV at +2, −0.24 eV at +1, +0.03 eV at 0, +0.04 eV at −1 and −0.07 eV at −2. DD-RSH-CAM wasn't run in that cell, and its energies at those charges are given the same changes. A still larger cell might move a level by up to as much again, either way. Any other charge takes the change of the nearest one that was repeated.", "As the Fermi level rises through the gap, the defect's charge goes from +4 to +2, then +1, then −2. (+4/+2) lies 1.89 eV above the valence-band top and 5.46 eV below the conduction-band bottom. It takes more than one electron at once (negative U), and there the charge +3 lies 0.52 eV higher. (+2/+1) lies 5.30 eV above the valence-band top and 2.05 eV below the conduction-band bottom. (+1/−2) lies 6.28 eV above the valence-band top and 1.06 eV below the conduction-band bottom. It takes more than one electron at once (negative U), and there the charge 0 lies 0.66 eV higher and −1 lies 0.72 eV higher.", "Counting from the valence-band top, the study from r²SCAN's energies, in HSE06's gap of 6.4 eV, has (+4/+3) at 1.79 eV; (+3/+2) at 1.85 eV; (+2/+1) at 3.59 eV; (+1/0) at 4.68 eV; (0/−2) at 4.89 eV. That puts (+4/+3) 4.58 eV, (+3/+2) 4.51 eV, (+2/+1) 2.77 eV, (+1/0) 1.69 eV and (0/−2) 1.48 eV below HSE06's conduction-band bottom.", "At a charge of +2, with two unpaired electrons and 85% of the atoms' spin on one Ni, it has 6 O at 1.99 to 2.04 Å. At a charge of +1, with one unpaired electron and 86% of the atoms' spin on one Ni, it has 6 O at 2.02 to 2.32 Å. At a charge of +4, with two unpaired electrons and 80% of the atoms' spin on one Ni and one O, it has 6 O at 1.78 to 2.02 Å, and one O atom has moved 0.8 Å off its site. At a charge of −2, it has 3 O at 1.98 to 2.11 Å.", "The defect's own relaxation in DD-RSH-CAM gained 0.10 eV at +4, 0.06 eV at +3, 0.03 eV at +2, 0.05 eV at +1, 0.21 eV at 0, 0.05 eV at −1 and 0.06 eV at −2.", "At a charge of +1 the defect can capture a hole from the valence-band top, which frees 5.30 eV. The atoms then move, by 5.8 amu^½ Å in mass-weighted distance, and give 1.59 eV to phonons, so the emission peaks at 3.71 eV. Of that relaxation, 0.43 eV is the correction for the cell's size, mostly for the ions' polarisation beyond it. The motion and its forces are only those within the cell. By the forces that set off that motion, the phonons' mean energy is 54 meV, and so the Huang–Rhys factor is 29. That makes the band 0.69 eV wide at half its height in the cold, and 0.78 eV at 300 K. The two states' parabolas cross 2.2 eV up, which is the classical barrier to capture without light. Any error in DD-RSH-CAM's gap passes into these energies. Stiff modes rule the phonons' mean energy, so the Huang–Rhys factor is a lower bound. This isn't the light of a transition within Ni's own d or f shells, which wasn't calculated. This hybrid's light, as it's calculated here, wasn't checked against measurement.", "Where Ni has a partly filled d or f shell, its levels are less sure, since its starting structures and spins come from semilocal functionals, and a hybrid too can misplace such a shell.", "The search can miss holes that are trapped on separate anions, and the hybrid was given a further start for them only where its notes say so, on one choice of atoms. So a state with several holes may lie lower than any here, by some tenths of an eV or more, which would move or add levels on the valence band's side."]}, "run_times": ["HSE06 single point, with a search for lower states, in our DFT code (60 atoms): 15 s on one H200.", "HSE06 relaxation, with a search for lower states, in our DFT code (60 atoms): 15 s on one H200.", "HSE06 band edges of the host in our DFT code (6 atoms): 10 s on 16 vCPUs (AMD EPYC).", "HSE06 relaxation of the host's own cell in our DFT code (6 atoms): 26 s on 8 vCPUs (Intel Xeon).", "HSE06 band edges of the host in our DFT code (6 atoms): 33 s on 8 vCPUs (Intel Xeon).", "HSE06 relaxation, with a search for lower states, in our DFT code, 9 runs (61 atoms): 637 to 2,799 s each on 8 vCPUs (AMD EPYC, Intel Xeon).", "DD-RSH-CAM single point, with a search for lower states, in our DFT code (60 atoms): 37 s on one H200.", "DD-RSH-CAM relaxation, with a search for lower states, in our DFT code (60 atoms): 14 s on one H200.", "DD-RSH-CAM band edges of the host in our DFT code (6 atoms): 11 s on 16 vCPUs (AMD EPYC).", "DD-RSH-CAM relaxation of the host's own cell in our DFT code (6 atoms): 35 s on 8 vCPUs (AMD EPYC).", "DD-RSH-CAM band edges of the host in our DFT code (6 atoms): 24 s on 8 vCPUs (AMD EPYC).", "DD-RSH-CAM relaxation, with a search for lower states, in our DFT code, 9 runs (61 atoms): 1,241 to 4,978 s each on 8 vCPUs (AMD EPYC, Intel Xeon).", "HSE06 single point, with a search for lower states, in our DFT code (61 atoms): 331 s on 8 vCPUs (AMD EPYC).", "DD-RSH-CAM single point, with a search for lower states, in our DFT code (61 atoms): 2,099 s on 8 vCPUs (Intel Xeon).", "HSE06 single point of a reference in our DFT code (1 atoms): 104 s on 8 vCPUs (AMD EPYC).", "r²SCAN single point, with a search for lower states, in our DFT code, 7 runs (60 to 61 atoms): 34 to 185 s each on 8 vCPUs (AMD EPYC, Intel Xeon).", "r²SCAN single point of a reference in our DFT code (1 atoms): 5 s on 8 vCPUs (AMD EPYC).", "G₀W₀ of the host in our DFT code (6 atoms): 6 s on 16 vCPUs (AMD EPYC).", "G₀W₀ of a doped supercell in our DFT code, 3 runs (61 atoms): 61 to 76 s each on 16 vCPUs (AMD EPYC)."]}